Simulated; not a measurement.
{"formula": "NiRhAs", "space_group": "P4/nmm", "property": "phonon-limited electrical resistivity", "method": {"name": "Harmonic phonons and their coupling to the electrons by linear response in r²SCAN, without spin–orbit coupling, and then the Boltzmann equation, whose result our own script scales to the converged plasma energy", "program": "dft", "known_error": "In our tests it gave 0.35 to 1.6 times the measured resistivities of 37 compounds, and typically 0.85 times."}, "notes": ["The mesh of phonons stands for a supercell 12 Å wide. The electrons' smearing of 0.4 eV, with which the phonons were calculated, can hide a weak charge-density wave. For the sums over the Fermi surface, the phonons and their coupling were interpolated onto a much denser mesh.", "The resistivity that is given without an axis is the inverse of the conductivity's mean over directions, the mean free path is a mean too, and the plasma energy a root mean square.", "The mean free path isn't scaled to the converged plasma energy, and its convergence with the mesh for the Fermi surface wasn't checked. With an eighth of the points on the mesh for the Fermi surface, the resistivity comes out within 1%, and the wire's differs by under 1%. The full mesh's density of states is within 3% of the converged one. The phonons' own mesh wasn't refined. At q = (0, 0, 0.5), q = (0.5, 0, 0), q = (0.5, 0, 0.5) and q = (0.5, 0.5, 0) in the reciprocal axes of the cell that is given, where a distortion would double the primitive cell, the phonons are merely interpolated, so an instability there could be missed.", "In our tests on 20 superconductors, λ in r²SCAN was typically 1.5 times the value inferred from experiment."], "structure": {"origin_choice": 2, "cell": {"a": 3.586, "c": 6.105}, "sites": [["Ni", "2a", 0.75, 0.25, 0], ["Rh", "2c", 0.25, 0.25, 0.3618], ["As", "2c", 0.25, 0.25, 0.7493]], "relaxed_in": "r²SCAN", "starting_structure": "a measured one from the Crystallography Open Database"}, "values": {"resistivity_300K_microohm_cm": 14, "resistivity_by_axis_300K_microohm_cm": {"a": 12, "c": 16}, "resistivity_rise_300K_percent_per_K": 0.36, "resistivity_77K_microohm_cm": 2.3, "resistivity_of_8nm_wire_along_best_of_three_axes_300K_microohm_cm": 51, "current_weighted_mean_free_path_300K_nm": 22, "drude_lifetime_300K_fs": 33, "electronic_thermal_conductivity_by_wiedemann_franz_300K_W_per_m_K": 54, "plasma_energy_eV": 3.3, "plasma_energy_by_axis_eV": {"a": 3.5, "c": 2.9}, "root_mean_square_fermi_speed_1e6_m_per_s": 0.64, "states_of_both_spins_at_fermi_level_per_eV_per_atom": 0.13, "electron_phonon_coupling_lambda": 0.12, "transport_electron_phonon_coupling": 0.14, "phonon_energy_below_which_half_of_the_transport_coupling_lies_meV": 14, "phonon_energy_below_which_half_of_the_resistivity_at_77K_lies_meV": 13}, "ground_state": {"method": "r²SCAN", "program": "dft", "energy_above_hull_meV_per_atom": 0, "magnetic_order": "none"}, "notes_on_the_results": {"notes": ["In μΩ cm, the resistivity is 1207 times the transport coupling, λ_tr, over the square of the plasma energy in eV, times 0.96 for how fully 300 K excites the phonons, and times 0.93 for the rest: the current favours the states that scatter least, and the bands change within kT of the Fermi level. The rise with temperature and the value at 77 K are by Ziman's formula, which at 77 K lay 10 to 80% above the full Boltzmann equation in our tests.", "The wire is a square one along a, the best of three directions at right angles, whose walls scatter every electron diffusely. Wires in other directions may differ: in our two tests on cubic metals, they gave up to 7% more in NiAl, and about twice as much in ReO₃."]}, "run_times": {"this_property": ["r²SCAN single point, 2 runs (6 atoms): 6 s (128 k-points) and 18 s (1,152 k-points) on 4 vCPUs (Intel Xeon).", "r²SCAN relaxation (6 atoms, 486 k-points, 2 steps): 11 s on 4 vCPUs (Intel Xeon Platinum 8488C).", "r²SCAN DFPT electron–phonon coupling with its ground state, Boltzmann resistivity and Eliashberg equations (6 atoms, 486 k-points, 18-point q-mesh, 9,216-point fine k- and q-mesh): 25 min on 60 vCPUs (Intel Xeon).", "Together these used 25 vCPU-hours."]}}